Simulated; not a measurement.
{"film": "amorphous InGaZnO₄ of low density (4.75 g/cm³)", "defect": "two H in an oxygen vacancy", "method": "Plane-wave PAW DFT in VASP 6.6.1, with the potentials In_d, Ga_d_GW, Zn, O and H, at 450 eV, in a periodic amorphous cell of about 72 metal atoms, made self-consistent at the one k-point (¼, ¼, ¼). Each run begins with a rough one in PBEsol, which in a charged cell gives a BRMIX warning, as it starts from neutral atoms. Every run is a single point at a structure that r²SCAN relaxed in our DFT code, in a cell that a learned potential had quenched. A defect's structure is a minimum from a search about one site. It needn't be the lowest there, nor its charge the stable one. The cell has one defect for about 100 O, and a uniform background cancels any charge. Its O are matched to the perfect film's by the least movement, which also names any vacant site, and a distance from the defect is from the nearest of that site and its H. r²SCAN and LAK are meta-GGAs, and HSE06 is a screened hybrid. A hyperfine coupling, as ESR or ENDOR sees it, is between the cell's one unpaired electron and a nucleus, with the atoms at rest, scalar relativity and no spin–orbit coupling. It has an isotropic (Fermi contact) part and a dipolar one, and its principal values include both. The core's polarisation is included for O, and left out for the metals. The nuclear g-factors are 5.586 for ¹H, −0.758 for ¹⁷O, 1.231 for ¹¹⁵In, 1.344 for ⁶⁹Ga and 0.350 for ⁶⁷Zn, from PySCF's table. An atom's spin is that within its own sphere, so the atoms' spins add up to less than one, and H's small sphere holds only about 37% of a neutral H atom's. The spread is the share of the atoms over which the spin lies, by the participation ratio of their spins' sizes. The pattern's standard deviation is that in field of all the ESR lines together, resolved splittings included, from the couplings of all the cell's In, Ga and H, taken as those isotopes, over all directions, at a g of 2 and in a much greater field. It isn't one line's width, and where one nucleus gives most of it, ESR may see separate lines. In, Ga and Zn count as bonded to O within 2.65, 2.35 and 2.5 Å, and to H within 2.45, 2.2 and 2.25, and H to O within 1.3.", "film's_making": "The film is modelled by 8 cubic, periodic and stoichiometric cells of 168 atoms, with no surface and no hydrogen of their own. A learned potential cooled each from a melt, at 10 K/ps from 1,900 to 700 K, in a swollen box that it then released, which left it less dense, with wider voids. r²SCAN relaxed the cells to zero pressure, though a cube keeps a shear stress of about 1 GPa, and aged them: it put a vacancy (neutral, and +2) or a proton at each O, or a hydride beside each metal atom, relaxed, undid that and relaxed again, and kept any form that was over 0.04 eV lower with no O–O or metal–metal bond. A wider search can still find lower ones. A sputtered or ALD film isn't made so, and its structure may differ.", "known_errors": "Such a form is almost never the stable one, and many sites have none. Of about 2,100, 99% lay over the mean of the two neighbouring charges in HSE06, and a neutral H atom by 1.7 to 3.2 eV. In eight small radicals in r²SCAN, each element's largest principal values were on average within 3% of those of PySCF with all electrons. In another, whose spin lies in a p orbital of O, r²SCAN's isotropic part there was 50% too large, and HSE06's 4%. At a Zn with spin in its d shell, the core's term that is left out can exceed the isotropic coupling. In six defects' cells in r²SCAN, four k-points moved the largest isotropic coupling by at most 3%, though in three the gap closed, so a larger cell, which wasn't tried, might not hold the electron so. LAK's and HSE06's values are at r²SCAN's structure, and would differ at their own. No second code has repeated a film.", "lab_check": "Against the largest principal values at ten nuclei, of interstitial Zn in ZnSe, H in CaF₂, muonium in MgO and the radicals ZnH, GaO and InO, HSE06's median miss was 5%, with eight within 30%, which passes our bars of 15% and three quarters. r²SCAN's was 5%, and LAK's 6%. But the only Ga and In among them, in GaO and InO, were 46 and 68% too small in HSE06, 30 and 44% in r²SCAN, and 10 and 12% in LAK. We found no measured coupling of a vacancy, or in a film.", "series": "Hyperfine couplings: pairs of H in oxygen vacancies in amorphous InGaZnO₄ of low density (4.75 g/cm³)", "cell": {"name": "cell 2, site 135", "atoms_with_no_defect": "In24 Ga24 Zn24 O96", "side_Å": 13.91, "film's_density_g/cm³": 4.75}, "charge": "+1", "hydrogen_is": "H₂", "metals_about_the_vacant_site_in_the_perfect_film": "GaZn2", "atoms_within_4_Å_of_the_defect_or_described_below,_by_their_numbers_in_this_cell,_xyz_in_Å": "the vacant site: -1.09 2.69 -0.90; H 167: 0.00 0.00 0.00; H 168: 0.53 0.16 -0.50; Ga 38: -1.43 2.99 -2.62; Zn 59: -3.22 2.72 0.51; O 162: -2.02 -0.40 1.58; Zn 55: 1.25 4.08 -0.24; O 79: -0.01 5.32 -0.98; O 94: 3.43 0.29 -0.26; Zn 49: 2.67 1.21 1.22; O 99: 0.16 3.37 -3.54; In 9: -2.11 5.56 -1.07; O 75: -3.00 2.10 -3.27; O 80: -1.93 4.78 -3.05; O 138: -3.09 4.61 0.57; O 88: 1.50 2.82 1.27; O 120: -4.17 1.44 -0.42; Zn 69: 3.34 -1.47 -1.46; O 96: 2.98 -0.31 -2.93; O 147: 2.33 3.07 -1.51; O 133: -0.35 1.37 3.31; Ga 47: -4.01 0.93 -2.26; In 10: 3.61 1.48 -2.03; O 114: 2.49 -0.06 2.72; O 90: -2.90 2.41 2.34; Ga 27: -2.11 0.91 2.97; O 130: -3.34 -0.68 -1.76; In 22: -3.79 -0.46 0.53; In 5: -1.71 -2.05 2.94; Ga 37: 2.00 3.38 -3.29; Zn 56: -4.05 3.21 -4.44; Ga 25: -0.29 5.22 -3.91", "about_this_form": ["This form is a minimum in r²SCAN, but not in HSE06. Relaxing it in HSE06 in our DFT code led to another structure, with a move of 2.6 Å. All values here, HSE06's included, are at r²SCAN's structure."], "electrons": "one more than O²⁻, OH⁻, H⁻ and H₂ need", "spin's_spread": {"r²SCAN": 0.023, "LAK": 0.025, "HSE06": 0.022}, "atom_with_the_most_spin_in_its_sphere": {"r²SCAN": "Ga 38", "LAK": "Ga 38", "HSE06": "Ga 38"}, "nuclei,_which_are_any_H_and_the_atoms_with_the_most_spin_or_contact_density": [{"nucleus": "¹H of atom 167", "neighbours_(and_how_many_O_each_metal_has)": "no metal; nearest O at 2.59 and 3.43 Å; H at 0.747 Å", "spin_in_s,_p_and_d": {"r²SCAN": "0.001 0.000 0.000", "LAK": "0.001 0.000 0.000", "HSE06": "0.001 0.000 0.000"}, "isotropic_coupling_MHz": {"r²SCAN": 3.7, "LAK": 5.2, "HSE06": 3.2}, "principal_values_MHz": {"r²SCAN": [2.3, 2.8, 6.0], "LAK": [3.8, 4.5, 7.4], "HSE06": [1.7, 2.2, 5.6]}}, {"nucleus": "¹H of atom 168", "neighbours_(and_how_many_O_each_metal_has)": "no metal; nearest O at 2.91 and 3.33 Å; H at 0.747 Å", "spin_in_s,_p_and_d": {"r²SCAN": "0.001 0.000 0.000", "LAK": "0.001 0.000 0.000", "HSE06": "0.001 0.000 0.000"}, "isotropic_coupling_MHz": {"r²SCAN": 3.0, "LAK": 4.1, "HSE06": 2.6}, "principal_values_MHz": {"r²SCAN": [1.4, 2.0, 5.5], "LAK": [2.4, 3.2, 6.5], "HSE06": [1.0, 1.5, 5.3]}}, {"nucleus": "⁶⁹Ga of atom 38", "neighbours": "O at 1.88, 1.90 and 1.92 Å; nearest metal Ga at 2.81 Å", "from_the_defect_Å": 1.78, "in_the_perfect_film": "O at 1.80, 1.86, 1.89 and 1.90 Å; nearest metal Ga at 2.79 Å", "moved_from_there_Å": 0.03, "spin_in_s,_p_and_d": {"r²SCAN": "0.152 0.118 0.005", "LAK": "0.152 0.111 0.004", "HSE06": "0.157 0.117 0.008"}, "isotropic_coupling_MHz": {"r²SCAN": 2963, "LAK": 3029, "HSE06": 3034}, "principal_values_MHz": {"r²SCAN": [2889, 2891, 3109], "LAK": [2953, 2955, 3180], "HSE06": [2958, 2960, 3185]}}, {"nucleus": "¹⁷O of atom 75", "neighbours_(and_how_many_O_each_metal_has)": "Ga at 1.85 Å (4 O), Zn at 1.91 Å (3 O), Ga at 1.92 Å (3 O)", "from_the_defect_Å": 3.11, "in_the_perfect_film": "Ga at 1.85 Å (4 O), Ga at 1.89 Å (4 O), Zn at 1.91 Å (3 O)", "moved_from_there_Å": 0.05, "spin_in_s,_p_and_d": {"r²SCAN": "0.011 0.065 0.000", "LAK": "0.011 0.070 0.000", "HSE06": "0.011 0.063 0.000"}, "isotropic_coupling_MHz": {"r²SCAN": -101, "LAK": -101, "HSE06": -100}, "principal_values_MHz": {"r²SCAN": [-87, -88, -128], "LAK": [-88, -88, -127], "HSE06": [-86, -87, -126]}}, {"nucleus": "¹⁷O of atom 99", "neighbours_(and_how_many_O_each_metal_has)": "Ga at 1.86 Å (4 O), Ga at 1.87 Å (3 O), Ga at 1.94 Å (4 O)", "from_the_defect_Å": 3.0, "in_the_perfect_film": "Ga at 1.85 Å (4 O), Ga at 1.86 Å (4 O), Ga at 1.93 Å (4 O)", "moved_from_there_Å": 0.08, "spin_in_s,_p_and_d": {"r²SCAN": "0.005 0.054 0.000", "LAK": "0.005 0.059 0.000", "HSE06": "0.005 0.053 0.000"}, "isotropic_coupling_MHz": {"r²SCAN": -44.9, "LAK": -47.3, "HSE06": -44.7}, "principal_values_MHz": {"r²SCAN": [-33.2, -33.5, -68.0], "LAK": [-35.6, -35.9, -70.2], "HSE06": [-33.3, -33.7, -67.3]}}, {"nucleus": "⁶⁷Zn of atom 59", "neighbours": "O at 1.85, 1.88 and 1.89 Å; nearest metal Zn at 2.73 Å", "from_the_defect_Å": 2.55, "in_the_perfect_film": "O at 1.91, 1.92, 2.00 and 2.02 Å; nearest metal Zn at 2.77 Å", "moved_from_there_Å": 0.67, "spin_in_s,_p_and_d": {"r²SCAN": "0.000 0.003 0.007", "LAK": "-0.002 0.002 0.009", "HSE06": "0.000 0.003 0.006"}, "isotropic_coupling_MHz": {"r²SCAN": -2.3, "LAK": -7.2, "HSE06": -0.3}, "principal_values_MHz": {"r²SCAN": [0.4, -2.5, -4.6], "LAK": [-4.4, -7.5, -9.9], "HSE06": [-0.7, 2.2, -2.4]}}, {"nucleus": "⁶⁷Zn of atom 56", "neighbours": "O at 1.86, 1.88 and 1.91 Å; nearest metal Ga at 3.06 Å", "from_the_defect_Å": 4.64, "in_the_perfect_film": "O at 1.87, 1.88 and 1.91 Å; nearest metal Ga at 3.06 Å", "moved_from_there_Å": 0.04, "spin_in_s,_p_and_d": {"r²SCAN": "0.004 0.003 0.001", "LAK": "0.004 0.003 0.001", "HSE06": "0.004 0.003 0.001"}, "isotropic_coupling_MHz": {"r²SCAN": 20.1, "LAK": 18.3, "HSE06": 17.2}, "principal_values_MHz": {"r²SCAN": [19.2, 20.0, 21.3], "LAK": [17.4, 18.1, 19.5], "HSE06": [16.4, 16.9, 18.2]}}, {"nucleus": "⁶⁹Ga of atom 25", "neighbours": "O at 1.84, 1.86, 1.91 and 1.94 Å; nearest metal Ga at 2.81 Å", "from_the_defect_Å": 4.01, "in_the_perfect_film": "O at 1.84, 1.85, 1.89 and 1.93 Å; nearest metal Ga at 2.79 Å", "moved_from_there_Å": 0.06, "spin_in_s,_p_and_d": {"r²SCAN": "0.002 -0.001 0.002", "LAK": "0.001 -0.001 0.002", "HSE06": "0.002 -0.001 0.002"}, "isotropic_coupling_MHz": {"r²SCAN": 33.1, "LAK": 28.1, "HSE06": 33.4}, "principal_values_MHz": {"r²SCAN": [31.7, 32.8, 34.6], "LAK": [26.6, 28.1, 29.6], "HSE06": [32.1, 33.2, 35.1]}}, {"nucleus": "¹¹⁵In of atom 9", "neighbours": "O at 2.09, 2.11, 2.14, 2.14 and 2.29 Å; nearest metal Ga at 3.08 Å", "from_the_defect_Å": 3.05, "in_the_perfect_film": "O at 2.09, 2.10, 2.12, 2.15 and 2.31 Å; nearest metal Ga at 3.09 Å", "moved_from_there_Å": 0.04, "spin_in_s,_p_and_d": {"r²SCAN": "-0.001 -0.002 0.001", "LAK": "-0.001 -0.003 0.001", "HSE06": "-0.001 -0.001 0.001"}, "isotropic_coupling_MHz": {"r²SCAN": -22.9, "LAK": -33.1, "HSE06": -17.0}, "principal_values_MHz": {"r²SCAN": [-20.6, -23.3, -24.8], "LAK": [-30.6, -33.4, -35.3], "HSE06": [-13.8, -17.8, -19.3]}}], "ESR_pattern's_standard_deviation_mT": {"whole": {"r²SCAN": 118.4, "LAK": 121.1, "HSE06": 121.3}, "without_the_nucleus_that_adds_most": {"r²SCAN": 3.3, "LAK": 3.9, "HSE06": 2.6}}, "run_times": ["r²SCAN single point with spin, and hyperfine couplings, in VASP (169 atoms): 1,234 s on 16 vCPUs (Intel Xeon).", "LAK single point with spin, and hyperfine couplings, in VASP (169 atoms): 2,835 s on 16 vCPUs (AMD EPYC).", "HSE06 single point with spin, and hyperfine couplings, in VASP (169 atoms): 3,604 s on 32 vCPUs (AMD EPYC)."]}